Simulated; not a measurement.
{"formula": "Ca5MgTe6", "space_group": "C2/m", "property": "point defect", "of": {"defect": "interstitial Mg"}, "method": {"name": "r²SCAN+rVV10 supercell at one k-point, searched from several starting structures in PBEsol, corrected for its size, and set against HSE06's band edges", "program": "VASP 6.6.1, with our DFT code for the band edges and the permittivity, and pydefect 0.10.1 for the correction"}, "notes": ["Charges from +2 to 0 were calculated, in a supercell of 48 atoms whose images lie 11.8 Å apart. There, at one mean-value k-point, away from Γ, VASP relaxed seven defect structures with PBEsol, and then, with r²SCAN+rVV10, the best at each charge that the defect held. A relaxation stops, often at its first step in the second functional, once it is predicted to gain under 4 meV more in the first or 8 meV in the second, and that gain is counted. One that runs out of steps may have up to 50 meV left. The size correction (after Kumagai and Oba) uses a static permittivity of 13.2 to 13.5 by axis.", "Only its likeliest places were calculated, so a lower one may have been missed. Only the nearest neighbours are listed, so longer bonds may be left out.", "The remaining notes are on the crystal's structure and ground state.", "The gap in r²SCAN+rVV10 is typically 20 to 30% too narrow, by our tests.", "With spin–orbit coupling a gap in r²SCAN+rVV10 is usually too narrow, so it needn't be nearer the real one than the gap without."], "caution": "Some of these results are doubtful; see the notes after them.", "structure": {"cell": {"a": 7.693, "b": 13.328, "c": 7.691, "beta": 109.49}, "sites": [["Ca", "2a", 0, 0, 0], ["Ca", "4g", 0, 0.3307, 0], ["Ca", "4h", 0, 0.166, 0.5], ["Mg", "2d", 0, 0.5, 0.5], ["Te", "4i", 0.2592, 0, 0.7438], ["Te", "8j", 0.2425, 0.3384, 0.7435]], "relaxed_in": "r²SCAN+rVV10", "starting_structure": "a calculated one from the Alexandria database"}, "values": {"host_band_gap_eV": 2.37, "stable_charges": [2, 1, 0], "further_charges_may_be_stable": true, "transition_levels": [{"charges": "+2/+1", "above_valence_band_eV": 1.37, "below_conduction_band_eV": 1.01}, {"charges": "+1/0", "above_valence_band_eV": 2.3, "below_conduction_band_eV": 0.07}], "formation_energy_with_fermi_level_at_valence_band_top_eV": {"+2": -1.14, "+1": 0.23, "0": 2.53}, "formation_energy_with_fermi_level_in_mid_gap_eV": 1.23, "growth_for_these_energies": {"favours_the_defect": "most", "chemical_potentials_from_elements_at_0_K_eV": {"Mg": 0.0}, "in_equilibrium_with": ["the phases into which the crystal would decompose, in its place", "elemental Mg"]}, "opposite_growth": {"chemical_potentials_from_elements_at_0_K_eV": {"Mg": -1.97}, "in_equilibrium_with": ["the phases into which the crystal would decompose, in its place", "solid MgTe from the Materials Project", "solid MgTe₂ from the Materials Project"], "adds_to_formation_energy_eV": 1.97}, "unpaired_electrons": {"+2": 0, "+1": 1, "0": 0}, "capture_of_a_carrier": {"charge_before": 1, "captures": "hole", "zero_phonon_line_eV": 1.37, "relaxation_energy_eV": 0.86, "mean_phonon_energy_meV": 21, "huang_rhys_factor": 41.2, "classical_barrier_to_nonradiative_capture_eV": 0.07, "emission_peak_if_radiative_eV": null, "emission_width_at_300_K_eV": null}}, "ground_state": {"method": "r²SCAN+rVV10", "program": "our DFT code", "energy_above_hull_meV_per_atom": 21, "magnetic_order": "none"}, "repeats": [{"of": "the study of a defect", "report": ["Where the record gives no value, any figure that this repeat has for it isn't a value either.", "With r²SCAN+rVV10, our DFT code recomputed the charge states that are stable or nearly so, on VASP's structures, with its own PAW files and elemental energies. The conditions of growth, the permittivity and HSE06's shift of the band edges weren't recomputed. Our DFT code's orbitals weren't examined, so VASP's runs decide which states count, and which of them move with a band edge. VASP's values are in brackets. Counting from the valence-band top, it has (+2/+1) at 1.38 eV (1.37 eV); (+1/0) at 2.31 eV (2.30 eV). The defect's formation energy in mid-gap is 1.19 eV (1.23 eV), and its cost there from its element is 1.19 eV (1.23 eV), and its emission peaks at 0.51 eV (0.50 eV). The band is 0.51 eV wide (0.51 eV) at 300 K, but that keeps the phonons' energy from VASP's forces. The light is that of the transition that was picked from VASP's levels, and its relaxation is 0.87 eV (0.86 eV).", "VASP finds no acceptor level, and the states that our DFT code repeated give none.", "The repeat doesn't remove any doubt that the notes give."], "run_times": {"this_calculation": ["Our DFT code, r²SCAN+rVV10 single point, 5 runs (1 k-point): from 37 s (49 atoms, charged cell) to 93 s (49 atoms, spin-polarised, charged cell) on 4 vCPUs (Intel Xeon), summing to 4.3 min.", "pydefect, finite-size charge corrections, 3 runs: 2 s each on 4 vCPUs (Intel Xeon), summing to 6 s.", "Our DFT code, r²SCAN+rVV10 single point with band energies (12 atoms, 4×4×4 k-mesh, bands at 4 k-points): 23 s on 4 vCPUs (Intel Xeon).", "Our DFT code, r²SCAN+rVV10 single point with band energies (12 atoms, 4×4×4 k-mesh, bands at 26 k-points): 16 s on 16 vCPUs (Intel Xeon).", "Together these used 23 vCPU-minutes."]}}], "notes_on_the_results": {"notes": ["Aligned by the mean electrostatic potential, HSE06's valence-band top lies 0.24 eV below r²SCAN+rVV10's, and its conduction-band bottom 0.17 eV above r²SCAN+rVV10's, whose gap is 1.96 eV with the supercell's settings. These values leave out spin–orbit coupling, which narrows the ground state's gap by 0.27 eV. Unless it is said below, a deep level stays put while those edges move, so its depth changes by that edge's shift.", "At a charge of +2, it has 4 Te at 2.67 to 2.79 Å, 3 Ca at 3.15 Å and 1 Mg at 3.20 Å. At a charge of +1, with one unpaired electron and 52% of the atoms' spin on two Mg, it has 3 Te at 2.71 Å and 1 Mg at 2.74 Å, and one Mg atom has moved 1.4 Å away from it. At a charge of 0, it has 1 Mg at 2.57 Å and 3 Te at 2.77 Å, and one Mg atom has moved 1.3 Å away from it.", "These energies put the crystal 21 meV per atom above its competing phases of other formulas, which is within the functional's error, so it is taken as level with them, which narrows the chemical potentials' range or fixes them.", "At a charge of +1 the defect can capture a hole from the valence-band top, which frees 1.37 eV. The atoms then move, by 9.2 amu^½ Å in mass-weighted distance, and give 0.86 eV to phonons, so the emission peaks at 0.50 eV. Of that relaxation, 0.16 eV is the correction for the cell's size, mostly for the ions' polarisation beyond it. The motion and its forces are only those within the cell. By the forces that set off that motion, the phonons' mean energy is 21 meV, and so the Huang–Rhys factor is 41. That makes the band 0.32 eV wide at half its height in the cold, and 0.51 eV at 300 K. The two states' parabolas cross 0.07 eV up, which is the classical barrier to capture without light. Any error in HSE06's gap passes into these energies. Stiff modes rule the phonons' mean energy, so the Huang–Rhys factor is a lower bound. By these energies so much of what the capture frees goes to phonons that it would hardly give light, so its peak and width are only for information. In our tests in GaN, this method's emission peaks were 0.15 to 0.9 eV too low.", "No run was made at a negative charge, since the search stops where PBEsol shows no level of the defect's own for more electrons, so such a state isn't ruled out.", "With the Fermi level less than 0.57 eV above the valence-band top its energy is below zero, so it would form until it had pushed the Fermi level back."], "on_the_method": {"known_error": "This sort of defect wasn't checked systematically, but donors' levels deeper than 0.1 eV were 0.4 eV from measured ones on average, and anion vacancies' 0.6 eV; formation energies were 0.5 eV off for Schottky and Frenkel pairs, nearly all in halides, and a like calculation of neutral oxygen vacancies was 0.8 eV off."}}, "run_times": {"this_property": ["Our DFT code, r²SCAN single point, 2 runs (12 atoms): 12 s (3×3×3 k-mesh) and 20 s (5×5×5 k-mesh) on 4 vCPUs (AMD EPYC).", "Our DFT code, r²SCAN single point with band energies (12 atoms, 3×3×3 k-mesh, bands at 73 k-points): 13 s on 16 vCPUs (AMD EPYC).", "Our DFT code, r²SCAN single point with band energies, 2 runs (12 atoms, 3×3×3 k-mesh): 17 s (bands at 23 k-points) and 18 s (bands at 32 k-points) on 4 vCPUs (AMD EPYC).", "Our DFT code, HSE06 single point with band energies, 2 runs (12 atoms, 3×3×3 k-mesh): 82 s (bands at 1 k-point) and 2.7 min (bands at 3 k-points) on 16 vCPUs (AMD EPYC).", "Our DFT code, r²SCAN single point with band energies (12 atoms, 4×4×4 k-mesh, bands at 4 k-points): 11 s on 4 vCPUs (AMD EPYC).", "Our DFT code, r²SCAN DFPT Γ-point phonons, permittivity and Born charges with their ground state (12 atoms, 36 k-points, further k-points of its own for the field's response): 73 s on 16 vCPUs (AMD EPYC).", "pydefect, finite-size charge corrections, 9 runs: 2 to 3 s each on 4 vCPUs (AMD EPYC), summing to 21 s.", "Its runs, timed or not, include those on the perfect crystal, and any on an element, but not those behind its hull of competing phases."]}}